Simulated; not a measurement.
{"property": "capture of carriers at a defect's level", "host": "Hf₀.₅Zr₀.₅O₂ in hafnia's polar orthorhombic form, with Hf and Zr in alternate (001) planes", "formula": "HfZrO4", "space_group": "Pc", "defect": "Ga on a site of Hf next to Si on a site of Hf", "symbol": "Ga_Hf–Si_Hf", "level": "(+1/0)", "series": ["Capture at the levels of Ga_Hf–Si_Hf in Hf₀.₅Zr₀.₅O₂ in hafnia's polar orthorhombic form, with Hf and Zr in alternate (001) planes", "Capture at the (+1/0) level of Ga_Hf in Hf₀.₅Zr₀.₅O₂ in hafnia's polar orthorhombic form, with Hf and Zr in alternate (001) planes, alone and with a neighbouring defect", "Capture at the (+1/0) level of Si_Hf in Hf₀.₅Zr₀.₅O₂ in hafnia's polar orthorhombic form, with Hf and Zr in alternate (001) planes, alone and with a neighbouring defect"], "method": "Every value is calculated by DFT, and not measured, in our plane-wave PAW DFT code. Each is under its method's name: the screened hybrid HSE06; DD-r²SCAN, which is r²SCAN with a share of 1/ε∞ = 0.205 of unscreened exact exchange; the middle-range hybrid HISS; or plain r²SCAN, whose gap is too narrow. The cell has 144 sites, on r²SCAN's lattice, with one mean-value k-point and smooth cutoffs centred on 510 eV (HSE06 and HISS) and 540 eV (DD-r²SCAN and r²SCAN). Each charge's start came from a search of many sites, shapes and spins in r²SCAN and HSE06, on an earlier build. HSE06 relaxed those starts. To find two states that a downhill path joins, one charge's structure is then given the other charge and relaxed. Each method relaxed both states at those spins, and followed each along the line through the minima, with closed shells kept unpolarised. Lower electronic states were searched for at both minima's structures, and not at the other points. The points take a looser SCF tolerance than the default, which moved a test's energy by under 0.2 meV. Where the carrier leaves its orbital on the defect, the difference of the two curves is extended as a straight line. Levels have Kumagai and Oba's correction (Phys. Rev. B 89, 195205), and count from that method's own band edges. The ions beyond the cell are added, as a second vibration that a point charge displaces, to the relaxation energies, Huang–Rhys factors, light, barriers and cross-sections. Cross-sections follow Alkauskas, Yan and Van de Walle (Phys. Rev. B 90, 075202), on each method's anharmonic curves. All take HSE06's electron–phonon coupling with the bands within 26 meV of the edge, uncorrected for the cell's charge, and a point charge's Sommerfeld factor at HSE06's harmonic mean mass. That analysis is by our own code. There is no spin–orbit coupling, dispersion term, vibrational entropy or narrowing of the gap by vibrations.", "lab_check": {"result": "This kind missed most of the marks that were set before it was compared with measurements. Only its levels passed. The figures are HSE06's, mostly for Si, Ge and GaN, and no gate oxide or silicon nitride was checked.", "levels": "Passed in HSE06 and DD-r²SCAN, and missed in the other two. 55 of 57 were found, and missed by 0.13 eV on average (10% of the gap), and by up to 0.67. DD-r²SCAN's missed by 0.13, HISS's by 0.18 and r²SCAN's by 0.28. Differences within a host missed by 0.14 eV, which is 90% of their mean size, though those over 0.2 eV had the right sign in 93% of pairs. The only three in oxides (Ga₂O₃ and ZnO) were all about 0.4 eV too shallow (34 to 71% of their depth). HSE06's gaps of GaN and AlN are 8% too narrow, and the other hybrids' 5 to 16% too wide. Oxides' gaps may be further off.", "relaxation_energies": "Missed. 20 were too large by 0.17 eV on average (53% of the measured mean), as an offset and not a factor, and the other hybrids' were larger still. In GaN about 0.07 eV of that comes from how the measured ones are defined. Changes within a host were good to 28%, and those over 0.1 eV had the right sign in 96% of pairs. Ten phonon energies were 37% too low, largely as they leave out the ions beyond the cell.", "light": "Missed. All 16 energies were too low, by 0.45 eV on average (17%; DD-r²SCAN's missed by 12% and HISS's by 11%) and by up to 1.3 in ZnO, though changes over 0.2 eV within a host all had the right sign. Ten widths in GaN were within 11% on average, but their order was unreliable.", "cross_sections": "Missed badly. 30 of 44 got a value. The 16 that release under three times their relaxation energy were off by a median factor of 10, and by up to 10⁵. The other 14 were off by a median factor of about 6,000, and by up to 10¹⁰ or more, nearly all too low, as were all 7 at attractive centres.", "barriers": "Missed. The cross-sections' own had a value for only 11, which missed by 0.02 eV on average, or as much as their size. Of the 16 classical barriers on the curves, 8 were under 0.1 eV, and the rest were 0.12 to 2.3 eV. So a high barrier or a small cross-section here doesn't show that the real capture is slow."}, "known_error": "A random sample, of 69 levels of 25 defects, was repeated in HSE06 in a cell about twice as large, at one k-point. In gaps over 2 eV the levels moved by 0.3% of the gap on average, the relaxation energies by 1.5% of their mean and the barriers by 5% of theirs. In narrower gaps those were 1.3%, 7% and 27%, the last mostly in a few cases. Cross-sections typically moved under twofold, but at worst by over 10⁵ (in Ge). By the later, fuller set of those repeats, about one in nine distances between the minima, and one in seven Huang–Rhys factors, moved by 10% or more. Searching 26 crossings in all coordinates changed their barriers by about 20% of their mean, and lowered 5 by over 0.1 eV. In a small cell, VASP's HSE06 repeated 172 sums of the two relaxation energies to 0.3% of their mean in the wider gaps, and to 0.5% in the narrower. In one more it ended in another electronic state, and was 55% higher. A barrier that rests on an extended curve is rough. Searching 61 defects again, with three times the random moves, found a lower state at 7 of their 183 stable charges (4%).", "definitions": "Q is the mass-weighted distance along the straight line from the higher charge's minimum (x = 0) to the lower's (x = 1). A charge's relaxation energy is its energy at the other's structure above its own minimum. Its phonon energy is from the cell's curvature along Q about that minimum, and its Huang–Rhys factor counts the phonons in its relaxation. A barrier on the curves is the least classical energy at which the two states meet, with the carrier at its band's edge. Tunnelling or a crossing off the line can make a real activation energy far lower, and a repulsive centre's field adds to it. Marcus's is (released − λ)²/4λ, for the mean relaxation energy λ, where the two are within twofold. A capture is inverted if it releases more than the final charge's relaxation energy. Light's energies are vertical ones, between the level and that band's edge. They're given where they lie in the gap and both charges keep the carrier on the defect, and don't show that it glows. A width is at half height, for a Gaussian. It takes one vibration along the line for all those in the cell, and so is narrower than they would give wherever soft and stiff ones both take part. A cross-section is for direct capture by many phonons alone, into one final structure, and is the coefficient over √(3kT/m), with the density-of-states mass. It leaves out capture through excited or hydrogen-like states, other vibrations, Auger capture and light, so a real one can be far larger. The carrier is taken to be in its band, though many oxides trap holes by themselves. A host's atom between the sites, with an empty site beside it, has sometimes just swung aside by about 1 Å, with its bonds whole. A small v is a vacancy.", "notes_with_values_in_HSE06_unless_they_name_another_method": ["In this host HSE06 traps a hole with no defect, about 0.35 eV from its band's edge. So a defect binds one only by as much as its level is deeper than that.", "Some of these results are doubtful; see the notes after them."], "band_gap_eV": {"HSE06": 5.62, "DD-r²SCAN": 6.33, "HISS": 6.49, "r²SCAN": 4.47}, "level_above_valence_band_eV": {"HSE06": 0.61, "DD-r²SCAN": 1.06, "HISS": 1.18, "r²SCAN": -0.05}, "distance_between_the_minima_u½Å": {"HSE06": 3.79, "DD-r²SCAN": 3.86, "HISS": 4.0, "r²SCAN": 3.32}, "longest_move_of_an_atom_Å": {"HSE06": 0.5, "DD-r²SCAN": 0.46, "HISS": 0.45, "r²SCAN": 0.42}, "part_of_each_relaxation_energy_from_ions_beyond_the_cell_eV": 0.29, "states": [{"charge": 1, "net_spin_μB": 2, "structure_in_HSE06": "One Si lies 0.50 Å from a 7-fold site of Hf, with 5 O at 1.69 to 1.77 Å. One Ga lies on a 7-fold site of Hf, with 5 O at 1.88 to 2.44 Å. Those two atoms are 4.20 Å apart.", "relaxation_is_a_rough_one_from_an_extended_curve_in": "HSE06 and r²SCAN", "relaxation_energy_eV": {"HSE06": 1.09, "DD-r²SCAN": 1.2, "HISS": 1.38, "r²SCAN": 0.7}, "phonon_energy_meV": {"HSE06": 28, "DD-r²SCAN": 28, "HISS": 29, "r²SCAN": 25}, "Huang_Rhys_factor": {"HSE06": 32.0, "DD-r²SCAN": 36.0, "HISS": 42.0, "r²SCAN": 20.0}}, {"charge": 0, "net_spin_μB": 1, "structure_in_HSE06": "One Si lies 0.44 Å from a 7-fold site of Hf, with 6 O at 1.74 to 1.90 Å. One Ga lies on a 7-fold site of Hf, with 5 O at 1.89 to 2.41 Å. Those two atoms are 4.14 Å apart.", "relaxation_energy_eV": {"HSE06": 1.52, "DD-r²SCAN": 1.51, "HISS": 1.62, "r²SCAN": 1.17}, "phonon_energy_meV": {"HSE06": 36, "DD-r²SCAN": 34, "HISS": 34, "r²SCAN": 33}, "Huang_Rhys_factor": {"HSE06": 38.0, "DD-r²SCAN": 39.0, "HISS": 42.0, "r²SCAN": 30.0}}], "electron_capture": {"reaction": "Ga_Hf–Si_Hf(+1) + e⁻ → Ga_Hf–Si_Hf(0)", "centre": "attractive", "energy_released_eV": {"HSE06": 5.0, "DD-r²SCAN": 5.27, "HISS": 5.32, "r²SCAN": 4.52}, "barrier_rests_on_an_extended_curve_in": "r²SCAN", "barrier_on_the_curves_eV": {"HSE06": "over 2.5", "DD-r²SCAN": "over 2.5", "HISS": "over 2.5", "r²SCAN": "over 2.5"}, "Marcus's_barrier_eV": {"HSE06": "over 2.5", "DD-r²SCAN": "over 2.5", "HISS": 2.42, "r²SCAN": "over 2.5"}, "emitted_light_eV": {"HSE06": 3.48, "DD-r²SCAN": 3.76, "HISS": 3.69, "r²SCAN": 3.35}, "its_width_at_0_K_eV": {"HSE06": 0.54, "DD-r²SCAN": 0.54, "HISS": 0.55, "r²SCAN": 0.51}, "doubts_on_the_cross_section": "In HSE06 the capture releases over three times its relaxation energy, where one vibration gives far too little, and other routes usually take over. An attractive centre often captures much faster through its hydrogen-like states.", "direct_multiphonon_cross_section_at_300_K_cm²": {"HSE06": "under 1e-24", "DD-r²SCAN": "under 1e-24", "HISS": "under 1e-24", "r²SCAN": "under 1e-24"}, "in_HSE06": {"coupling_eV_per_u½Å": 0.0044, "coupling_taken_at": "Ga_Hf–Si_Hf(+1)", "Sommerfeld_factor_at_300_K": 9.2}}, "hole_capture": {"reaction": "Ga_Hf–Si_Hf(0) + h⁺ → Ga_Hf–Si_Hf(+1)", "centre": "neutral", "energy_released_eV": {"HSE06": 0.61, "DD-r²SCAN": 1.06, "HISS": 1.18, "r²SCAN": -0.05}, "barrier_rests_on_an_extended_curve_in": "HSE06 and r²SCAN", "barrier_on_the_curves_eV": {"HSE06": 0.08, "DD-r²SCAN": 0.01, "HISS": 0.01}, "Marcus's_barrier_eV": {"HSE06": 0.09, "DD-r²SCAN": 0.02, "HISS": 0.02, "r²SCAN": 0.26}, "absorbed_light_that_frees_the_carrier_eV": {"HSE06": 2.14, "DD-r²SCAN": 2.57, "HISS": 2.8, "r²SCAN": 1.12}, "direct_multiphonon_cross_section_at_300_K_cm²": {"HSE06": 7.2e-17, "DD-r²SCAN": 1e-15, "HISS": 8.7e-16, "r²SCAN": 5.8e-20}, "its_range_among_the_hybrids_in_decades": 1.1, "in_HSE06": {"coupling_eV_per_u½Å": 0.0047, "coupling_taken_at": "Ga_Hf–Si_Hf(+1)", "Sommerfeld_factor_at_300_K": 1.0, "coefficient_at_300_K_cm³_per_s": 5.3e-10, "cross_section_cm²": {"150 K": 4.1e-17, "450 K": 1e-16}, "its_activation_energy_near_300_K_eV": 0.02}}, "agreement_between_methods": {"the_level_lies": {"in the gap's lower half": "HSE06, DD-r²SCAN and HISS", "outside the gap": "r²SCAN"}, "the_lower_barrier_on_the_curves_is": {"the hole's": "HSE06, DD-r²SCAN, HISS and r²SCAN"}, "the_electron's_capture_is": {"inverted": "HSE06, DD-r²SCAN, HISS and r²SCAN"}, "the_hole's_capture_is": {"not inverted": "HSE06, DD-r²SCAN, HISS and r²SCAN"}, "range_of_λ_among_the_hybrids_as_percent_of_its_mean": 14}, "atoms_in_HSE06": {"bonds_and_near_distances_that_change_most_Å_from_+1_to_0": ["O12–Si1 2.588 → 1.905", "O3–O12 2.50 → 2.17", "Zr1–O12 2.109 → 2.222", "Zr2–O3 2.503 → 2.395", "Zr1–O5 2.434 → 2.332", "O1–Si1 1.691 → 1.791", "Zr1–O13 2.232 → 2.330"], "columns": "atom | place at x = 0, in Å from the defect's middle | move to x = 1, in Å | moments at x = 0 and 1, in μB | Bader charges likewise", "nearest_atoms": ["Si1 | 1.51 1.45 0.12 | 0.12 -0.17 -0.08 | 0.02 0.01 | 3.30 3.29", "Ga1 | -1.51 -1.45 -0.12 | 0.04 -0.01 0.02 | 0.00 0.00 | 2.02 2.02", "O1 | 0.18 2.22 0.82 | 0.07 -0.05 -0.07 | 0.00 0.00 | -1.53 -1.49", "O2 | 1.85 0.22 1.29 | -0.03 0.01 0.19 | 0.07 0.00 | -1.49 -1.49", "O3 | 0.91 0.19 -0.93 | -0.09 -0.10 -0.02 | 0.87 0.67 | -0.90 -1.04", "O4 | 2.62 2.48 1.04 | 0.04 -0.07 -0.04 | 0.00 0.00 | -1.50 -1.48", "O5 | 2.15 2.33 -1.28 | 0.01 0.09 -0.06 | 0.04 0.00 | -1.50 -1.48", "O6 | -2.21 0.07 -0.97 | 0.04 -0.01 0.01 | 0.00 0.02 | -1.36 -1.36", "O7 | -2.69 -2.49 0.97 | 0.00 0.00 -0.01 | 0.00 0.00 | -1.36 -1.37", "O8 | -0.77 -0.52 1.43 | -0.02 -0.02 0.05 | 0.01 0.00 | -1.34 -1.34", "O9 | -0.39 -2.46 -1.36 | -0.01 -0.03 0.00 | 0.00 0.00 | -1.38 -1.38", "O10 | -3.08 -2.64 -1.56 | -0.01 -0.02 -0.01 | 0.00 0.00 | -1.35 -1.35", "O11 | -0.02 -2.95 1.15 | 0.00 0.01 -0.01 | 0.00 0.00 | -1.35 -1.36", "O12 | 3.40 0.11 -1.02 | -0.43 0.12 0.21 | 0.62 0.25 | -0.93 -1.31", "Zr1 | 3.65 1.18 -2.82 | -0.08 0.00 0.09 | 0.00 0.00 | 2.74 2.74", "Zr2 | 0.99 -1.49 -2.78 | -0.02 0.03 0.02 | 0.00 0.00 | 2.74 2.75", "O13 | 5.21 2.19 -4.06 | 0.00 -0.01 0.01 | 0.00 0.00 | -1.38 -1.39"]}, "curves_in_HSE06": {"columns": "x | Q in u½Å | the cell's energy in eV above its own minimum, of Ga_Hf–Si_Hf(+1) | of Ga_Hf–Si_Hf(0). Brackets mark a point that the curve leaves out, as one charge's electrons are changing their state there or before it, and a dash one that wasn't obtained.", "points": ["-1.16 | -4.40 | 2.628 | 6.403", "-0.89 | -3.37 | 1.426 | 4.691", "-0.61 | -2.32 | 0.628 | 3.313", "-0.35 | -1.32 | 0.185 | 2.255", "0.00 | 0.00 | 0.000 | 1.235", "0.20 | 0.76 | 0.049 | 0.811", "0.40 | 1.52 | 0.174 | 0.483", "0.60 | 2.28 | 0.346 | 0.237", "0.80 | 3.03 | 0.542 | 0.068", "1.00 | 3.79 | (0.689) | 0.000", "1.30 | 4.93 | (0.936) | 0.259", "1.43 | 5.43 | (1.320) | 0.653", "1.58 | 6.01 | (2.132) | 1.475", "1.71 | 6.49 | (3.335) | 2.689"]}, "host_crystal": {"primitive_cell_Å": ["0.0000 5.0511 0.0000", "-0.0077 0.0000 5.0781", "5.2654 0.0000 -0.0080"], "supercell_matrix": [[-2, 1, -1], [1, -2, -1], [-1, -2, 1]], "nearest_image_Å": 12.5, "means_over_directions_in_r²SCAN": {"optical_permittivity": 4.88, "static_permittivity": 23.6, "mean_longitudinal_optical_phonon_meV": 83}, "masses_of_one_band_and_valley_in_HSE06": {"electron": {"density_of_states": 1.8, "harmonic_mean": 1.8}, "hole": {"density_of_states": 2.5, "harmonic_mean": 1.7}}}, "notes_on_the_results": {"notes_with_values_in_HSE06_unless_they_name_another_method": ["The search for starts, in HSE06 or r²SCAN, met a state well under its own lowest Ga_Hf–Si_Hf(+1), at this charge or another, in which the host had rearranged further or another defect had formed. That state wasn't taken as a start.", "The search for starts, in HSE06 or r²SCAN, met a state well under its own lowest Ga_Hf–Si_Hf(0), at this charge or another, in which the host had rearranged further or another defect had formed. That state wasn't taken as a start.", "In HSE06, DD-r²SCAN, HISS and r²SCAN a second electron changes its orbital between the two states, so a real capture probably passes through an excited state.", "In r²SCAN the level lies outside the gap, so one of the two charges would give up its carrier to a band.", "With no defect, this host traps two holes in HSE06 as an O–O bond, and this level is little deeper than that, if at all. "]}, "run_times": ["HSE06 relaxation and search for lower electronic states in our DFT code, 3 runs (144 atoms): 30 to 60 s each on one H100.", "HSE06 in our DFT code: both charges' relaxations, the points of both curves, and the searches for lower electronic states (144 atoms): 336 s on one H100.", "HSE06 relaxation of the perfect supercell, and band edges in the primitive cell, in our DFT code (144 atoms): 24 s on one H200.", "HSE06 electron–phonon couplings with the band edges in our DFT code (144 atoms): 113 s on one H100.", "DD-r²SCAN in our DFT code: both charges' relaxations, the points of both curves, and the searches for lower electronic states (144 atoms): 357 s on one H100.", "DD-r²SCAN relaxation of the perfect supercell, and band edges in the primitive cell, in our DFT code (144 atoms): 24 s on one H200.", "HISS in our DFT code: both charges' relaxations, the points of both curves, and the searches for lower electronic states (144 atoms): 383 s on one H100.", "HISS relaxation of the perfect supercell, and band edges in the primitive cell, in our DFT code (144 atoms): 34 s on one H200.", "r²SCAN in our DFT code: both charges' relaxations, the points of both curves, and the searches for lower electronic states (144 atoms): 1,345 s on 32 vCPUs (Intel Xeon 6975P-C).", "r²SCAN relaxation of the perfect supercell, and band edges in the primitive cell, in our DFT code (144 atoms): 17 s on 32 vCPUs (AMD EPYC)."]}